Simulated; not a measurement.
{"formula": "HfTiPt2", "space_group": "Amm2", "property": "plasma frequency and Fermi velocity", "method": {"name": "r²SCAN", "program": "The DFT code and BoltzTraP2 26.3.1", "known_error": "In our tests on 28 metals, its plasma frequencies missed the measured ones by 13% in the median and were mostly too high, most of all in the magnets Fe and FeSn, at 1.7 and 2.6 times the measured."}, "notes": ["BoltzTraP2 interpolated the bands from 1224 irreducible k-points. The sums over the Fermi surface are at 300 K, without spin–orbit coupling. The plasma frequency is Drude's, unscreened. All electrons are taken to have one mean free path λ, which isn't calculated. Correlations that make electrons heavier are left out."], "structure": {"cell": {"a": 4.234, "b": 3.267, "c": 10.133}, "sites": [["Hf", "2a", 0, 0, 0], ["Ti", "2b", 0.5, 0, 0.2866], ["Pt", "2a", 0, 0, 0.7372], ["Pt", "2b", 0.5, 0, 0.5522]], "relaxed_in": "r²SCAN", "starting_structure": "a calculated one from the Open Quantum Materials Database"}, "values": {"plasma_frequency_eV": 3.49, "rms_fermi_velocity_1e5_m_per_s": 4.48, "resistivity_times_mean_free_path_1e-16_ohm_m2": 19.1, "lowest_plasma_frequency_eV": 2.73, "highest_plasma_frequency_eV": 4.38, "resistivity_times_mean_free_path_along_best_axis_1e-16_ohm_m2": 12.6, "resistivity_times_mean_free_path_along_worst_axis_1e-16_ohm_m2": 28.3}, "ground_state": {"method": "r²SCAN", "program": "dft", "energy_above_hull_meV_per_atom": 34, "magnetic_order": "none"}, "notes_on_the_results": {"notes": ["The plasma frequency is 4.38 eV along b, 3.16 along a and 2.73 along c, with a root mean square of 3.49. On their own k-mesh, these sums have 0.41 states per eV and atom at the Fermi level.", "The resistivity times λ is 12.6 × 10⁻¹⁶ Ω m² along b, 23.4 along a and 28.3 along c, with a harmonic mean of 19.1."]}, "run_times": {"this_property": ["r²SCAN single point with band energies, 4 runs (4 atoms, 648 k-points): from 20 s (bands at 192 k-points) to 23 s (bands at 478 k-points) on 4 vCPUs (AMD EPYC), summing to 86 s.", "r²SCAN single point with band energies (4 atoms, 648 k-points, bands at 1,224 k-points): 16 s on 16 vCPUs (AMD EPYC).", "BoltzTraP2, band interpolation and Boltzmann transport, 3 runs (4 atoms, 4 bands): from 6 s (192 irreducible k-points) to 11 s (1,224 irreducible k-points) on 4 vCPUs (AMD EPYC), summing to 23 s.", "Together these used 12 vCPU-minutes."]}}